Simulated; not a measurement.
{"formula": "CdGa2I2Br2", "space_group": "C2/m", "property": "spin–orbit splittings at the band edges", "method": {"name": "r²SCAN with spin–orbit coupling", "program": "dft", "known_error": "In our tests on 11 semiconductors with no atom heavier than tellurium, r²SCAN's split-off energies were typically 5% under the measured ones (in Carrier and Wei, arXiv:cond-mat/0403409), while its gaps are usually too narrow, and its spin splittings have had only one test against measurement (Sakano et al., arXiv:1205.3005)."}, "notes": ["The bands, and so the gap, were made self-consistent with spin–orbit coupling, with no atom moved.", "The crystal has an inversion, which with time reversal keeps every level twofold, so no band's spins are split.", "Coordinates of k are in the reciprocal axes of the conventional cell.", "The remaining notes are on the crystal's structure and ground state.", "The gap of a halide in r²SCAN+rVV10 is typically 25 to 35% too narrow, by our tests."], "structure": {"cell": {"a": 14.702, "b": 4.237, "c": 8.441, "beta": 120.39}, "sites": [["Cd", "2a", 0, 0, 0], ["Ga", "4i", 0.1308, 0, 0.5391], ["I", "4i", 0.4513, 0, 0.1933], ["Br", "4i", 0.2101, 0, 0.2892]], "relaxed_in": "r²SCAN+rVV10", "starting_structure": "a calculated one from the Alexandria database"}, "values": {"r²SCAN_gap_without_the_coupling_eV": 2.14, "r²SCAN_gap_with_the_coupling_eV": 2.09, "valence_top_at": "near k = (0.46, 0.13, −0.51)", "conduction_bottom_at": "near k = (0, 0.5, 0.5)", "valence_spin_splitting_meV": 0, "valence_spin_splitting_coefficient_α_eV_Å": 0, "conduction_spin_splitting_meV": 0, "conduction_spin_splitting_coefficient_α_eV_Å": 0}, "ground_state": {"method": "r²SCAN+rVV10", "program": "dft", "energy_above_hull_meV_per_atom": 91, "magnetic_order": "none"}, "notes_on_the_results": {"notes": ["Without the coupling, neither edge is a threefold level that lies clear of the other bands, so no split-off energy is given."]}, "run_times": {"this_property": ["r²SCAN single point, 2 runs (7 atoms): 9 s (48 k-points) and 13 s (189 k-points) on 4 vCPUs (Intel Xeon).", "r²SCAN single point with band energies, 3 runs (7 atoms, 48 k-points): from 10 s (bands at 30 k-points) to 23 s (bands at 78 k-points) on 4 vCPUs (Intel Xeon), summing to 49 s.", "r²SCAN+SOC single point with band energies (7 atoms, 48 k-points, with a search for the band edges over many further k-points): 19 s on 16 vCPUs (Intel Xeon).", "Together these used 9.8 vCPU-minutes."]}}